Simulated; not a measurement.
{"formula": "Na2CaCeTe4", "space_group": "P2/m", "property": "band gap", "method": {"name": "HSE06, without phonons or spin–orbit coupling, but for the values that name the coupling", "program": "dft", "known_error": "In our three tests on gaps that end in an empty f level, HSE06 without spin–orbit coupling lay 0 to 1.1 eV above the measured optical gap."}, "notes": ["The change that spin–orbit coupling makes to the gap is from HSE06 made self-consistent with it.", "Coordinates of k are in the reciprocal axes of the conventional cell.", "The remaining notes are on the crystal's structure and ground state.", "r²SCAN leaves the 4f electron of trivalent Ce at the Fermi level, which can make an insulator a metal. A partly filled 4f shell has several states in r²SCAN, and a calculation can end in one that is up to 0.1 eV per atom above the lowest."], "caution": "The crystal's structure or ground state is in some doubt; see the notes after the results.", "values": {"band_gap_eV": 1.18, "gap_type": "indirect", "valence_top_at": "Γ", "conduction_bottom_at": "zone-boundary point k = (0.5, 0.5, 0)", "least_direct_gap_eV": 1.46, "least_direct_gap_at": "zone-boundary point k = (0, 0, 0.5)", "band_gap_with_spin_orbit_eV": 0.9, "least_direct_gap_with_spin_orbit_eV": 1.24}, "structure": {"cell": {"a": 7.72, "b": 4.513, "c": 7.79, "beta": 109.2}, "sites": [["Na", "1a", 0, 0, 0], ["Na", "1e", 0.5, 0.5, 0], ["Ca", "1f", 0, 0.5, 0.5], ["Ce", "1g", 0.5, 0, 0.5], ["Te", "2m", 0.2547, 0, 0.7376], ["Te", "2n", 0.2608, 0.5, 0.2621]], "relaxed_in": "r²SCAN+rVV10", "starting_structure": "a calculated one from the Alexandria database"}, "ground_state": {"method": "r²SCAN+rVV10", "program": "dft", "energy_above_hull_meV_per_atom": 33, "band_gap_eV": 0.63, "band_gap_with_spin_orbit_eV": 0.41, "magnetic_order": "none"}, "notes_on_the_results": {"notes": ["The remaining notes are on the crystal's structure and ground state.", "Its Ce comes out tetravalent, with no moment, which is doubtful in a compound without N, O, F or Cl: in our tests Ce was trivalent in all 30 such compounds that had a gap and a measured structure, though most of their formulas ask for that. So the real crystal, if it exists, may have moments on Ce, and then a narrower gap or none, whatever the method's usual error."]}, "run_times": {"this_property": ["HSE06 single point with band energies, 3 runs (8 atoms): from 31 s (18 k-points, bands at 3 k-points) to 4.1 min (54 k-points, bands at 10 k-points) on 16 vCPUs (Intel Xeon), summing to 5.7 min.", "HSE06+SOC single point with band energies (8 atoms, 18 k-points, bands at 3 k-points): 3.9 min on 16 vCPUs (Intel Xeon).", "Together these used 2.6 vCPU-hours."]}}